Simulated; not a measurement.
{"formula": "Sr3VN3", "space_group": "Cmcm", "property": "relaxed structure and formation energy", "method": {"name": "r²SCAN", "program": "dft", "known_error": "On compounds other than oxides and halides in our tests, it missed measured formation enthalpies by 0.06 eV per atom and volumes by 1.6% on average. Its competing phases and elements may have used any of our builds. Put on one zero, their energies agreed within 0.13 meV per atom in nine of ten, but about one magnetic run in fifty ended in another state."}, "notes": ["A learned potential took the relaxation's first steps, and DFT finished it. No distortion of lower symmetry was looked for, except any that an order of spins or orbitals brings, so the crystal may be unstable against one.", "The hull is built from a list of measured and predicted phases of these elements, in the same method. Most of those were relaxed by a learned potential and then loosely by DFT, which in a few left the potential's cell as it was.", "In our tests the cohesive energies of 22 transition metals missed by 0.4 eV per atom on average, and a compound carries its elements' errors in proportion.", "A label such as Sr1 counts that element's sites, in the structure's order.", "The formation energy is relative to fcc Sr (ferromagnetic in r²SCAN, unlike the real metal; the moments lower that metal by about 8 meV per Sr atom), bcc V and N₂ molecules."], "structure": {"cell": {"a": 8.889, "b": 10.87, "c": 5.413}, "sites": [["Sr", "4c", 0, 0.1093, 0.25], ["Sr", "8g", 0.208, 0.384, 0.25], ["V", "4c", 0, 0.7012, 0.25], ["N", "4c", 0, 0.8691, 0.25], ["N", "8g", 0.1833, 0.6292, 0.25]], "relaxed_in": "r²SCAN", "before_relaxation": {"source": "a calculated one from the Open Quantum Materials Database", "space_group": "Cmcm", "cell": {"a": 8.861, "b": 10.867, "c": 5.402}, "sites": [["Sr", "4c", 0, 0.1094, 0.25], ["Sr", "8g", 0.2068, 0.3837, 0.25], ["V", "4c", 0, 0.7, 0.25], ["N", "4c", 0, 0.8685, 0.25], ["N", "8g", 0.185, 0.6277, 0.25]]}}, "values": {"formation_energy_eV_per_atom": -1.096, "energy_above_hull_meV_per_atom": 65, "cohesive_energy_eV_per_atom": 4.58, "band_gap_eV": 1.06, "gap_is_direct": false, "least_direct_gap_eV": 1.47, "density_g_per_cm3": 4.52, "volume_Å3_per_atom": 18.68, "magnetic_order": "none", "dimensions_of_bonding": 3, "is_polar": false, "nearest_neighbours_Å": {"V–N": 1.81, "Sr–N": 2.6}, "neighbours": {"Sr1": "5 N (1 at 2.61, 2 at 2.72 and 2 at 2.82 Å) [SrN₅ square pyramid]", "Sr2": "5 N at 2.60 to 2.93 Å", "V": "3 N (2 at 1.81 and 1 at 1.82 Å) [VN₃ trigonal plane]", "N1": "1 V at 1.82 Å and 5 Sr (2 at 2.60, 1 at 2.61 and 2 at 2.72 Å)", "N2": "1 V at 1.81 Å and 5 Sr at 2.67 to 2.93 Å"}, "shortest_distances_of_other_pairs_Å": {"Sr–V": 3.27, "Sr–Sr": 3.51}, "lowest_mixture_of_other_formulas": [{"formula": "Sr2VN3", "space_group": "C2/c", "share_of_atoms": 0.857, "formation_energy_eV_per_atom": -1.355, "structure_is_from": "the Materials Project"}, {"formula": "Sr", "share_of_atoms": 0.143}], "energy_above_that_mixture_meV_per_atom": 65}, "notes_on_the_results": {"notes": ["Through its 5 N, Sr1 shares edges with 8 Sr, and corners with 4 Sr (Sr–N–Sr 75 to 170°) and 5 V. Through its 5 N, Sr2 shares edges with 7 Sr and 1 V, and corners with 6 Sr (Sr–N–Sr 75 to 173°) and 3 V. Through its 3 N, V shares edges with 2 Sr, and corners with 11 Sr.", "Another structure of this formula, one from the Materials Project in space group P6_3/m, lies 5 meV per atom above the crystal, which counts as a tie, and its volume is about 6% larger.", "The relaxed crystal is itself among the listed phases, one built by analogy with a form of Ca₃VN₃.", "No moments survive from a start with parallel spins.", "The band gap is indirect, from the zone-boundary point k = (0, 1, 0.5) to Γ. The least direct gap lies at Γ. Here k is in the reciprocal axes of the conventional cell.", "At its size, the gap in r²SCAN is typically 20 to 40% too narrow, by our tests, and can be under half the real one."]}, "run_times": {"relaxation_and_ground_state": ["The learned potential PET-OMat, first guess at the structure, which DFT may not use (14 atoms): 11 s on 4 vCPUs (Intel Xeon).", "r²SCAN single point, 2 runs (14 atoms): 14 s (48 k-points, spin-polarised) and 15 s (180 k-points) on 4 vCPUs (AMD EPYC).", "r²SCAN relaxation (14 atoms, 48 k-points, 5 steps): 13 s on 4 vCPUs (AMD EPYC).", "r²SCAN single point with band energies (14 atoms, 48 k-points, bands at 68 k-points): 8 s on 16 vCPUs (AMD EPYC).", "r²SCAN single point with band energies (14 atoms, 48 k-points, bands at 16 k-points): 12 s on 4 vCPUs (AMD EPYC).", "Together these used 6.5 vCPU-minutes."]}}